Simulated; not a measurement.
{"formula": "UO2Cl", "space_group": "Cmcm", "property": "band gap", "method": {"name": "HSE06, without phonons or spin–orbit coupling", "program": "dft", "known_error": "We have no test on such magnets, and in our tests on four magnetic dioxides of actinides HSE06 missed the measured gap by 0.3 eV on average."}, "notes": ["Whether the gap is direct is judged in the zone of the magnetic cell, which is twice as large as the crystal's primitive cell and folds its bands.", "Spin–orbit coupling, which is left out, splits a partly filled f shell, and may change this gap markedly.", "The remaining notes are on the crystal's structure and ground state.", "A partly filled 5f shell has several states in r²SCAN, and a calculation can end in one that is up to 0.1 eV per atom above the lowest, with another gap and another ranking of the magnetic orders.", "The ground state's moments on uranium are the spins alone, without the orbital moments that spin–orbit coupling brings. The real moments on uranium, and their order, may be quite different, or they may vanish.", "r²SCAN puts the filled 5f levels of uranium too high and the empty ones too low, so the real gap may be much wider than r²SCAN's, as it was by 1.5 to 2 eV in our tests of three dioxides.", "r²SCAN+rVV10 can choose the wrong magnetic order, or give one to a crystal that really has none."], "caution": "The crystal's structure or ground state is in some doubt; see the notes after the results.", "structure": {"cell": {"a": 4.114, "b": 18.777, "c": 3.956}, "sites": [["U", "4c", 0, 0.0851, 0.25], ["O", "4c", 0, 0.5853, 0.25], ["O", "4c", 0, 0.9619, 0.25], ["Cl", "4c", 0, 0.8091, 0.25]], "relaxed_in": "r²SCAN+rVV10", "starting_structure": "a guess, made by putting other elements into another crystal's structure, and relaxing or resizing it with learned potentials"}, "values": {"band_gap_eV": 3.28, "gap_type": "direct", "least_direct_gap_eV": 3.28, "band_gap_with_spin_orbit_eV": null}, "ground_state": {"method": "r²SCAN+rVV10", "program": "dft", "energy_above_hull_meV_per_atom": 0, "band_gap_eV": 1.02, "band_gap_with_spin_orbit_eV": 0.81, "magnetic_order": "antiferromagnetic"}, "notes_on_the_results": {"notes": ["HSE06 with spin–orbit coupling isn't set up here for magnets. The change that the coupling makes in r²SCAN+rVV10 would leave a gap of 3.07 eV, but what it does to this partly filled shell there needn't hold in HSE06.", "The remaining notes are on the crystal's structure and ground state.", "The pattern of the opposed spins is in doubt, since the order that was lowest in rougher runs seems to lack a change of structure by which the ground state gained.", "In its magnetic order, a distortion strains the crystal by up to 0.4% and shifts atoms by up to 0.06 Å, which is averaged out in the structure that is given."]}, "run_times": {"this_property": ["HSE06 single point with band energies, 2 runs (16 atoms, 24 k-points, bands at 5 k-points, spin-polarised): 5.5 to 17 min each on 16 vCPUs.", "PBEsol+U single point, 2 runs (16 atoms, 12 k-points, spin-polarised): 14 to 24 s each on 4 vCPUs (AMD EPYC).", "PBEsol+U search for the lowest filling of the orbitals (16 atoms, 12 k-points, spin-polarised, light settings): 93 s on 4 vCPUs (Intel Xeon).", "Together these used 6.1 vCPU-hours."]}}